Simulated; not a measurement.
{"formula": "KTl2Br4", "space_group": "P2/m", "property": "refractive index and optical absorption", "method": {"name": "r²SCAN+rVV10 by independent particles, moved to HSE06's gap, without excitons, local fields, phonons or spin–orbit coupling", "program": "dft", "known_error": "We have no test on magnets, and in our tests on 54 other crystals with direct gaps over 1.2 eV, it missed the refractive index measured below the gap by 3% on average."}, "notes": ["The onsets share the error of HSE06's gap. We have no test on such magnets, and in our tests on 44 magnetic insulators of 3d metals HSE06 missed the measured gap by 0.7 eV on average.", "The remaining notes are on the crystal's structure and ground state.", "r²SCAN+rVV10 can choose the wrong magnetic order, or give one to a crystal that really has none."], "caution": "Some of these results are doubtful; see the notes after them.", "values": {"refractive_index_at_long_wavelengths": 2.15, "electronic_permittivity": 4.62, "refractive_index_at_589_nm": 2.2, "refractive_index_at_589_nm_by_polarisation": {"at 30° from c": 2.12, "at 47° from a": 2.16, "along b": 2.31}, "birefringence_at_long_wavelengths": 0.151, "birefringence_at_589_nm": 0.185, "abbe_number": null, "onset_of_direct_absorption_at_1_per_μm_eV": 0.84, "onset_above_band_gap_eV": 0.24, "onset_of_direct_absorption_at_10_per_μm_eV": 0.85, "direct_absorption_at_589_nm_per_μm": 0.01, "efficiency_of_an_ideal_solar_cell_0.5_μm_thick_by_direct_absorption_percent": 6.8}, "structure": {"cell": {"a": 8.054, "b": 4.409, "c": 8.107, "beta": 107.41}, "sites": [["K", "1a", 0, 0, 0], ["Tl", "1e", 0.5, 0.5, 0], ["Tl", "1g", 0.5, 0, 0.5], ["Br", "2m", 0.2821, 0, 0.7852], ["Br", "2n", 0.2664, 0.5, 0.2243]], "relaxed_in": "r²SCAN+rVV10", "starting_structure": "a calculated one from the Alexandria database"}, "ground_state": {"method": "r²SCAN+rVV10", "program": "dft", "energy_above_hull_meV_per_atom": 104, "magnetic_order": "antiferromagnetic"}, "notes_on_the_results": {"notes": ["Every transition is moved up by 0.45 eV, which makes the least direct gap 0.84 eV, as in HSE06. The band gap in HSE06 is 0.60 eV, and without phonons nothing is absorbed between the two.", "The transition across r²SCAN+rVV10's least direct gap is weak: its Kane energy 2|p|²/m is 0.10 eV, as a mean over polarisations. The first transition at that point whose mean Kane energy is 1 eV or more lies 1.95 eV higher. But absorption is strong just above that gap, so the transition across the least direct gap doesn't describe the edge.", "Up to 8 eV, the mean ε₂, smoothed by 0.1 eV, has peaks of 0.24 at 1.6 eV, 2.6 at 3.2 eV, 2.5 at 3.7 eV and 6.0 at 6.3 eV.", "Light of 589 nm lies above the direct gap, so the index there is the real part of a complex one, which we haven't tested and which can change fast with the wavelength. The mean index rises by 0.1785 from 656 to 486 nm, for an Abbe number of 6.7, which doesn't count, since the crystal absorbs at or near those wavelengths.", "Sunlight (AM1.5G) offers 62.2 mA/cm² above the band gap of 0.60 eV, of which a film 500 nm thick on a mirror, with no reflection at its front, absorbs 23.9 by direct transitions. With only the radiative loss of a perfect absorber with that gap, a film's efficiency would be 6.8%. That is as uncertain as the absorption near the edge.", "The shift exceeds the gap that it corrects, so the strength of the absorption near the edge is uncertain. Where that absorption is strong, the index is uncertain too, even at long wavelengths. In a magnet one shift for all transitions is crude, and those within an ion's own shell, which colour many such crystals, are missing. If p, d or f levels of Tl form a band edge, spin–orbit coupling mixes them, which can brighten a weak or forbidden transition, though not one that parity forbids.", "The remaining notes are on the crystal's structure and ground state.", "In r²SCAN+rVV10, a gap as narrow as this crystal's is often half the real one, or less.", "By the formula's charges, its Tl has a partly filled s shell, so in the real crystal those ions may split into two valences, and have no moments. In our tests the lowest forms of BaBiO₃, SrBiO₃ and BiO₂ had two Bi sites and no moments."]}, "run_times": {"this_property": ["HSE06 single point with band energies, 2 runs (14 atoms, 18 k-points, spin-polarised): 52 s (bands at 5 k-points) and 65 s (bands at 9 k-points) on 16 vCPUs (Intel Xeon).", "r²SCAN+rVV10 single point with independent-particle optics (14 atoms, 162 k-points, 155 bands, k·p interpolation between the k-points, spin-polarised): 3.3 min on 16 vCPUs (Intel Xeon).", "r²SCAN+rVV10 single point with independent-particle optics (14 atoms, 162 k-points, 1 k-point for the optics, 20 empty bands, spin-polarised): 45 s on 16 vCPUs (Intel Xeon).", "Together these used 95 vCPU-minutes."]}}